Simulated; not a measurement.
{"material": "La on GaAs(001)", "family": "semiconductors under one contact", "design": {"semiconductor": "GaAs", "face": "(001)", "contact": "La"}, "name": "La on GaAs(001)", "semiconductor": "GaAs", "semiconductor_face": "(001)", "contact": "La", "contact_structure": "fcc", "contact_space_group": "Fm-3m", "spin": "none, so any magnetic order is left out", "terminating_element": null, "segregated_element": null, "method": "Periodic cells of alternating semiconductor and contact, each with two interfaces and its own orientation of the contact, which takes the strain. The learned potential PET-MAD chose each cell's endings and arrangement. Our DFT code then relaxed all but the semiconductor's middle in r²SCAN (PAW, 480 eV). A barrier joins r²SCAN's Fermi level to the bulk's HSE06 band edges through the electrostatic potential in that middle, with spin–orbit coupling in the valence edge. It and the interface energy are means of the cell's two interfaces. The interface energy is against the bulk semiconductor and the strained contact, whose strain energy is the learned potential's, at the chemical potentials given, and against the pure element for any added atoms. A relaxation has settled once its forces are under 0.12 eV/Å and the next step promises under 0.03 eV, or once they are under 0.35 eV/Å and two steps have gained under 0.03 eV.", "check_against_measurements": {"summary": "The calculated electron barriers were compared with 84 published values, for cleanly laid metals and a few silicides on 16 semiconductors, and their difference between two semiconductors under one contact was 0.42 eV off (root mean square), or 0.38 eV without two partly finished cases. Diamond, SiC, GaN and ZnO were then set aside, as their barriers had been 0.6 to 1.2 eV off in separate checks of changing the contact, and on the other eleven it was 0.30 eV off, against 0.58 eV for predicting none, with barriers that were 0.16 eV too low on average, and nearly 0.4 eV on ZnS, ZnTe and CdTe. The difference between two contacts on one III–V crystal was worse than predicting none, and so was that between two nitrides or other such compounds on Si or Ge. On Ge, counting a later comparison, six of the seven contacts that were calculated under 0.35 eV measure 0.49 to 0.60. The ordered alloys, InAs, GaSb, AlSb, AlP, BP, BAs, BeTe, CdSe, the polar faces of CdS, compound contacts on any of these but Si and Ge, hole barriers, interface energies and the effect of changing the face are unchecked.", "properties": {"electron barrier": {"bar": "missed, with an error in a change of 0.42 eV, against a bar of 0.40 and 1.50 for predicting no change, once two partly finished cases are counted", "least_change_taken_as_resolved": "0.45 eV"}}, "failed": {"a barrier's change between two contacts on one III–V crystal": "an error in a change of 0.22 eV, against a bar of 0.40 and 0.17 for predicting no change", "a barrier's change between two nitrides or other such compounds on Si or Ge": "an error in a change of 0.36 eV, against a bar of 0.40 and 0.26 for predicting no change"}}, "notes": ["arsenic's chemical potential is against its layers as r²SCAN relaxed them, which lie much further apart than in grey arsenic", "every interface is clean and at 0 K; the search lets the outer 3 to 4 Å of each crystal mix, which for a reactive metal can take up most or all of the contact, as that may be only 11 Å thick", "the search is short and can miss the lowest arrangement, and the barriers have no image lowering or band bending", "the k-mesh is shifted to leave out the zone's centre, so states at a band's very edge aren't sampled; a negative barrier means that the Fermi level lies in the band, and its size is rough", "VASP supplied the band edges' small steps from the k-mesh to the true extrema, and the spin–orbit shift"], "caution": "Some of these results are doubtful; see the notes after them.", "electron_barrier_eV": 0.42, "hole_barrier_eV": 0.81, "hse06_band_gap_eV": 1.23, "interface_energy_J_per_m2": -4.19, "values_are": "means over the cells", "cells_without_a_result": 0, "barrier_standard_error_eV": 0.3, "barrier_standard_error_is": "from the difference between a cell's two interfaces", "chemical_potentials_against_the_elements_eV": {"Ga": -0.45, "As": -0.45, "La": 0.0}, "cells": [{"contact_face": "(100)", "contact_strains_percent": [-4.0, -4.0], "area_angstrom2": 64.3, "formula": "As39Ga32La21", "electron_barrier_eV": 0.42, "hole_barrier_eV": 0.81, "interface_energy_J_per_m2": -4.19, "rough_electron_barriers_at_the_semiconductors_upper_and_lower_faces_from_the_field_in_its_middle_eV": [0.11, 0.72], "k_mesh": [4, 4, 1], "largest_force_eV_per_angstrom": 0.084, "relaxation_settled": true, "thickest_mixed_layer_angstrom": 7.3, "contact_atoms": 21, "contact_atoms_over_3.6_angstrom_from_the_semiconductors": 0, "structure_from_the_learned_potential": {"lattice_angstrom": [[8.019, 0.0, 0.0], [0.0, 8.019, 0.0], [2.818, 1.55, 36.989]], "species": ["As", "As", "As", "La", "La", "La", "La", "As", "As", "Ga", "Ga", "Ga", "La", "La", "La", "As", "La", "As", "As", "As", "Ga", "Ga", "Ga", "Ga", "Ga", "As", "As", "As", "As", "Ga", "Ga", "Ga", "Ga", "As", "As", "As", "As", "Ga", "Ga", "Ga", "Ga", "As", "As", "As", "As", "Ga", "Ga", "Ga", "Ga", "As", "As", "As", "As", "Ga", "Ga", "Ga", "Ga", "As", "As", "As", "As", "Ga", "Ga", "Ga", "Ga", "As", "As", "As", "As", "Ga", "Ga", "Ga", "Ga", "La", "La", "As", "La", "La", "As", "As", "As", "La", "La", "La", "La", "As", "As", "La", "La", "La", "La", "La"], "cartesian_positions_angstrom": [[0.775, 7.56, -16.683], [5.228, 5.685, -16.141], [2.367, 3.141, -16.416], [3.39, 0.292, -15.165], [-0.255, 2.325, -15.087], [-0.744, 6.823, -14.204], [3.837, 4.108, -13.984], [5.402, 1.406, -13.21], [1.199, 0.791, -12.85], [0.694, 4.537, -12.99], [4.812, 6.777, -12.312], [2.293, 6.547, -12.773], [3.387, 1.36, -10.888], [7.416, 2.461, -11.048], [0.094, 6.521, -10.393], [2.197, 4.119, -11.061], [4.135, 5.65, -9.319], [6.952, 4.399, -8.786], [1.985, 7.966, -8.618], [5.961, 0.35, -8.652], [5.116, 2.811, -8.762], [8.018, 0.084, -7.084], [3.941, 0.022, -7.046], [0.628, 4.078, -6.996], [3.219, 3.796, -7.092], [4.025, 5.908, -5.782], [3.976, 1.986, -5.626], [8.041, 6.066, -5.67], [8.032, 2.077, -5.674], [6.015, 2.005, -4.253], [6.015, 6.015, -4.253], [2.005, 2.005, -4.253], [2.005, 6.015, -4.253], [6.015, 4.01, -2.835], [6.015, 0.0, -2.835], [2.005, 4.01, -2.835], [2.005, 0.0, -2.835], [0.0, 0.0, -1.418], [0.0, 4.01, -1.418], [4.01, 0.0, -1.418], [4.01, 4.01, -1.418], [0.0, 2.005, 0.0], [0.0, 6.015, 0.0], [4.01, 2.005, 0.0], [4.01, 6.015, 0.0], [2.005, 6.015, 1.418], [2.005, 2.005, 1.418], [6.015, 6.015, 1.418], [6.015, 2.005, 1.418], [2.005, 0.0, 2.835], [2.005, 4.01, 2.835], [6.015, 0.0, 2.835], [6.015, 4.01, 2.835], [4.01, 4.01, 4.253], [4.01, 0.0, 4.253], [8.019, 4.01, 4.253], [8.019, 0.0, 4.253], [4.019, 6.007, 5.721], [3.999, 2.007, 5.657], [7.999, 6.014, 5.655], [8.023, 2.007, 5.71], [1.954, 6.022, 7.061], [5.971, 2.021, 7.07], [2.039, 1.996, 7.103], [6.051, 6.046, 7.132], [2.021, 7.993, 8.537], [6.105, 3.996, 8.564], [6.016, 0.054, 8.574], [2.084, 4.028, 8.58], [0.082, 3.159, 9.886], [4.128, 4.687, 9.967], [0.018, 0.481, 10.038], [4.006, 7.485, 10.019], [1.467, 5.958, 10.99], [5.429, 2.057, 11.139], [7.556, 4.184, 12.366], [5.066, 5.994, 12.612], [1.281, 1.674, 12.667], [3.878, 3.094, 13.439], [6.369, 0.541, 13.552], [2.264, 6.961, 13.688], [6.546, 3.204, 15.019], [3.88, 0.567, 15.437], [-0.132, 7.274, 15.578], [2.545, 4.605, 15.43], [1.179, 2.054, 15.99], [5.287, 5.659, 16.491], [2.462, 6.393, 19.19], [7.744, 4.66, 18.69], [4.294, 3.164, 18.297], [0.946, 1.291, 18.807], [5.678, -0.725, 19.031]]}, "structure_relaxed_in_r2scan": {"lattice_angstrom": [[8.019, 0.0, 0.0], [0.0, 8.019, 0.0], [2.878, 1.572, 37.085]], "species": ["As", "As", "As", "La", "La", "La", "La", "As", "As", "Ga", "Ga", "Ga", "La", "La", "La", "As", "La", "As", "As", "As", "Ga", "Ga", "Ga", "Ga", "Ga", "As", "As", "As", "As", "Ga", "Ga", "Ga", "Ga", "As", "As", "As", "As", "Ga", "Ga", "Ga", "Ga", "As", "As", "As", "As", "Ga", "Ga", "Ga", "Ga", "As", "As", "As", "As", "Ga", "Ga", "Ga", "Ga", "As", "As", "As", "As", "Ga", "Ga", "Ga", "Ga", "As", "As", "As", "As", "Ga", "Ga", "Ga", "Ga", "La", "La", "As", "La", "La", "As", "As", "As", "La", "La", "La", "La", "As", "As", "La", "La", "La", "La", "La"], "cartesian_positions_angstrom": [[0.712, 7.549, -16.712], [5.098, 5.817, -16.094], [2.431, 3.077, -16.512], [3.371, 0.29, -15.196], [-0.222, 2.37, -15.159], [-0.722, 6.802, -14.196], [3.809, 4.1, -14.004], [5.416, 1.362, -13.247], [1.191, 0.805, -12.869], [0.772, 4.525, -13.042], [4.823, 6.895, -12.313], [2.33, 6.575, -12.74], [3.39, 1.399, -10.855], [7.404, 2.459, -11.057], [0.136, 6.53, -10.421], [2.152, 4.116, -11.018], [4.18, 5.69, -9.384], [7.02, 4.39, -8.819], [1.989, 7.984, -8.579], [5.978, 0.344, -8.629], [5.145, 2.844, -8.833], [8.003, 0.061, -7.068], [3.959, 0.024, -7.024], [0.7, 4.074, -7.036], [3.286, 3.782, -7.14], [4.018, 5.897, -5.764], [3.977, 1.993, -5.61], [8.039, 6.042, -5.657], [8.034, 2.08, -5.68], [6.015, 2.005, -4.253], [6.015, 6.015, -4.253], [2.005, 2.005, -4.253], [2.005, 6.015, -4.253], [6.015, 4.01, -2.835], [6.015, 0.0, -2.835], [2.005, 4.01, -2.835], [2.005, 0.0, -2.835], [0.0, 0.0, -1.418], [0.0, 4.01, -1.418], [4.01, 0.0, -1.418], [4.01, 4.01, -1.418], [0.0, 2.005, 0.0], [0.0, 6.015, 0.0], [4.01, 2.005, 0.0], [4.01, 6.015, 0.0], [2.005, 6.015, 1.418], [2.005, 2.005, 1.418], [6.015, 6.015, 1.418], [6.015, 2.005, 1.418], [2.005, 0.0, 2.835], [2.005, 4.01, 2.835], [6.015, 0.0, 2.835], [6.015, 4.01, 2.835], [4.01, 4.01, 4.253], [4.01, 0.0, 4.253], [8.019, 4.01, 4.253], [8.019, 0.0, 4.253], [4.012, 6.006, 5.719], [3.998, 2.008, 5.648], [7.99, 6.012, 5.637], [8.026, 2.004, 5.705], [1.934, 5.998, 7.057], [5.966, 1.994, 7.069], [2.042, 1.987, 7.109], [6.05, 6.03, 7.13], [2.026, 7.976, 8.506], [6.031, 3.985, 8.527], [6.025, 0.03, 8.569], [2.042, 4.013, 8.58], [0.028, 3.184, 9.83], [4.073, 4.638, 9.98], [0.043, 0.526, 9.996], [4.007, 7.482, 9.994], [1.47, 6.04, 11.041], [5.426, 2.058, 11.184], [7.568, 4.158, 12.265], [5.057, 5.972, 12.599], [1.28, 1.681, 12.714], [3.91, 3.114, 13.514], [6.441, 0.498, 13.538], [2.316, 6.986, 13.722], [6.576, 3.21, 15.069], [3.924, 0.621, 15.482], [-0.114, 7.341, 15.73], [2.607, 4.684, 15.542], [1.24, 2.103, 16.012], [5.402, 5.628, 16.573], [2.25, 6.438, 19.219], [7.871, 4.688, 18.739], [4.275, 3.163, 18.331], [0.959, 1.267, 18.88], [5.626, -0.721, 19.111]]}}], "notes_on_the_results": {"notes": ["in cell 1 the two interfaces together are rich in the semiconductor's anions, as the search could choose among a face's endings and add atoms; a real contact with fewer to draw on could have another barrier", "in cell 1 none of the contact's atoms is clear of the semiconductor's, so the Fermi level is the reacted layer's, which needn't be a metal", "the chemical potentials given are in the middle of the range that the two crystals allow; the search could add or remove atoms at those, as if from a reservoir, and the interface energy includes what that gained; had the two crystals been their only source, with pure elements left over, the same cells would give about −3.8 J/m², or less if those elements reacted in turn", "at electron barriers under 0.23 eV the Fermi level is inside r²SCAN's own conduction band, whose electrons may hold the barrier up", "in its cell the two crystals have mixed, so the interface isn't abrupt: the barrier there is that of the mixed layer found, and not of the contact's own crystal and face, and the interface energy includes the heat of that reaction, as far as this thin cell and short search let it go", "the calculated gap is 0.2 to 0.4 eV narrower than the measured one"]}, "run_times": ["structure search with the learned potential PET-MAD, 2 runs (92 to 138 atoms): 279 to 347 s each on 16 vCPUs (Intel Xeon).", "r²SCAN relaxation in our DFT code (92 atoms): 144 s on 16 vCPUs (Intel Xeon).", "r²SCAN single point in our DFT code (92 atoms): 656 s on 16 vCPUs (AMD EPYC)."]}